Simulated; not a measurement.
{"formula": "MnPtAuZn", "space_group": "I-4m2", "property": "Bader charges", "method": {"name": "r²SCAN, with Bader's analysis of the density", "program": "our DFT code", "known_error": "In our tests on over 100 crystals, our DFT code's and VASP's mean charges of an element differed by 0.01 e in the median, and by about 0.3 e at most, in perchlorates, where our DFT code's match a calculation with all the electrons."}, "notes": ["A Bader charge is not an oxidation state: in a salt it's usually smaller, and in an alloy it also counts how the atoms share the space.", "Our own script averages the atoms' charges, and gives any maximum of the density on a bond between two like atoms of a non-metal or metalloid to those atoms.", "Electrons between the atoms, as in an electride, count as an atom's unless the density has a maximum there.", "The values leave out spin–orbit coupling.", "The remaining notes are on the crystal's structure and ground state.", "r²SCAN can give a metal moments that are too large, or that the real one lacks, and can choose the wrong order."], "structure": {"cell": {"a": 4.644, "c": 5.663}, "sites": [["Mn", "2a", 0, 0, 0], ["Pt", "2c", 0, 0.5, 0.25], ["Au", "2d", 0, 0.5, 0.75], ["Zn", "2b", 0, 0, 0.5]], "relaxed_in": "r²SCAN", "starting_structure": "a calculated one from the Alexandria database"}, "values": {"mean_charges_e": {"Mn": 1.02, "Pt": -0.92, "Au": -0.67, "Zn": 0.58}, "mean_basin_volumes_Å3": {"Mn": 10.4, "Pt": 20.2, "Au": 19.4, "Zn": 11.1}}, "ground_state": {"method": "r²SCAN", "program": "our DFT code", "energy_above_hull_meV_per_atom": 46, "magnetic_order": "antiferromagnetic"}, "notes_on_the_results": {"notes": ["The remaining notes are on the crystal's structure and ground state.", "The crystal's relaxation began in space group F-43m with 4 atoms in the primitive cell, and didn't keep that symmetry."]}, "run_times": {"this_property": ["Our DFT code, r²SCAN single point with Bader charges (16 atoms, 864 k-points, spin-polarised): 87 s on 16 vCPUs (Intel Xeon)."]}}